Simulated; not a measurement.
{"formula": "La2Pd2Sn", "space_group": "Immm", "property": "plasma frequency and Fermi velocity", "method": {"name": "r²SCAN", "program": "The DFT code and BoltzTraP2 26.3.1", "known_error": "In our tests on 28 metals, its plasma frequencies missed the measured ones by 13% in the median and were mostly too high, most of all in the magnets Fe and FeSn, at 1.7 and 2.6 times the measured."}, "notes": ["BoltzTraP2 interpolated the bands from 724 irreducible k-points. The sums over the Fermi surface are at 300 K, without spin–orbit coupling. The plasma frequency is Drude's, unscreened. All electrons are taken to have one mean free path λ, which isn't calculated. Correlations that make electrons heavier are left out."], "structure": {"cell": {"a": 4.738, "b": 6.019, "c": 8.574}, "sites": [["La", "4i", 0, 0, 0.2959], ["Pd", "4g", 0, 0.2728, 0], ["Sn", "2b", 0, 0.5, 0.5]], "relaxed_in": "r²SCAN", "starting_structure": "a calculated one from the Alexandria database"}, "values": {"plasma_frequency_eV": 2.37, "rms_fermi_velocity_1e5_m_per_s": 4.25, "resistivity_times_mean_free_path_1e-16_ohm_m2": 39.7, "lowest_plasma_frequency_eV": 2.15, "highest_plasma_frequency_eV": 2.62, "resistivity_times_mean_free_path_along_best_axis_1e-16_ohm_m2": 35.7, "resistivity_times_mean_free_path_along_worst_axis_1e-16_ohm_m2": 47.2}, "ground_state": {"method": "r²SCAN", "program": "dft", "energy_above_hull_meV_per_atom": 0, "magnetic_order": "none"}, "notes_on_the_results": {"notes": ["The plasma frequency is 2.62 eV along a, 2.33 along c and 2.15 along b, with a root mean square of 2.37. On their own k-mesh, these sums have 0.29 states per eV and atom at the Fermi level.", "The resistivity times λ is 35.7 × 10⁻¹⁶ Ω m² along a, 37.9 along c and 47.2 along b, with a harmonic mean of 39.7."]}, "run_times": {"this_property": ["r²SCAN single point with band energies, 2 runs (5 atoms, 432 k-points): 15 s (bands at 106 k-points) and 23 s (bands at 268 k-points) on 4 vCPUs (AMD EPYC).", "r²SCAN single point with band energies, 3 runs (5 atoms, 432 k-points): from 7 s to 12 s (both of those: bands at 320 k-points) on 16 vCPUs (AMD EPYC), summing to 29 s.", "BoltzTraP2, band interpolation and Boltzmann transport, 3 runs (5 atoms, 4 bands): from 5 s (106 irreducible k-points) to 6 s (724 irreducible k-points) on 4 vCPUs (AMD EPYC), summing to 16 s.", "Together these used 11 vCPU-minutes."]}}